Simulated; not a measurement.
{"formula": "ZnInGaO4", "space_group": "R3m", "property": "point defect", "of": {"defect": "Mn on Ga's site"}, "method": {"name": "HSE06 supercell at one k-point, with the atoms relaxed from where r²SCAN left them after a search in PBEsol, and corrected for its size, with r²SCAN's changes of energy in a larger supercell of 175 atoms", "program": "VASP 6.6.1, with our DFT code for the band gap and the permittivities, and pydefect 0.10.1 for the correction", "known_error": "Twelve levels of V to Ni in five semiconductors, none an oxide or halide, lay 0.2 eV too near the valence band on average and up to 0.75; those tests had no larger supercell and no relaxation in the hybrid. This method failed a later check on 3d metals on a host atom's site, though it would have passed without the cases in Ge. It missed 10 of 29 measured levels, and we allowed at most a fifth. With each missed one put at a band edge, it was off by 22% of the gap on average, and a guess of mid-gap by 22%. That leaves out 16 more, which it hadn't settled or hadn't been run for. Of the 14 in hosts other than Ge it missed 1, and was off by 9%, against that guess's 22%."}, "notes": ["Charges from +4 to 0 were calculated, in a supercell of 63 atoms whose images lie 9.9 Å apart. There, at one mean-value k-point, away from Γ, VASP relaxed 29 defect structures with PBEsol, and then, with r²SCAN, the best at each charge that the defect held. A relaxation stops, often at its first step in the second functional, once it is predicted to gain under 4 meV more in the first or 8 meV in the second, and that gain is counted. One that runs out of steps may have up to 50 meV left. The size correction (after Kumagai and Oba) uses a static permittivity of 9.4 to 13.0 by axis.", "Only the nearest neighbours are listed, so longer bonds may be left out.", "The remaining notes are on the crystal's structure and ground state.", "The gap of an oxide of Zn, Cd, In or tetravalent Sn in r²SCAN is often half the real one."], "caution": "Some of these results are doubtful; see the notes after them.", "structure": {"cell": {"a": 3.311, "c": 25.764}, "sites": [["Zn", "3a", 0, 0, 0], ["In", "3a", 0, 0, 0.2157], ["Ga", "3a", 0, 0, 0.4316], ["O", "3a", 0, 0, 0.0977], ["O", "3a", 0, 0, 0.3553], ["O", "3a", 0, 0, 0.5074], ["O", "3a", 0, 0, 0.9235]], "relaxed_in": "r²SCAN", "starting_structure": "a calculated one from the Materials Project"}, "values": {"host_band_gap_eV": 3.03, "stable_charges": [1, 0], "further_charges_may_be_stable": true, "transition_levels": [{"charges": "+1/0", "above_valence_band_eV": 0.39, "below_conduction_band_eV": 2.64}], "capture_of_a_carrier": {"charge_before": 1, "captures": "electron", "zero_phonon_line_eV": 2.64, "relaxation_energy_eV": 1.14, "mean_phonon_energy_meV": 79, "huang_rhys_factor": 14.4, "classical_barrier_to_nonradiative_capture_eV": 0.5, "emission_peak_if_radiative_eV": 1.5, "emission_width_at_300_K_eV": 0.74}}, "ground_state": {"method": "r²SCAN", "program": "our DFT code", "energy_above_hull_meV_per_atom": 22, "magnetic_order": "none"}, "notes_on_the_results": {"notes": ["VASP then relaxed the perfect cell and five of the defect's structures in HSE06, on the same lattice. The perfect cell's atoms moved by up to 0.02 Å, which gained 0.02 eV, and the defect's structures were given the same moves beforehand. The valence-band top is the perfect cell's highest level, moved by r²SCAN's step from its k-point to the true top. The gap of 3.03 eV is HSE06's by our DFT code on r²SCAN's structure, plus the 0.02 eV by which relaxing widened it at the cell's k-point.", "With r²SCAN, VASP also relaxed the states that are stable or nearly so in a larger supercell, of 175 atoms whose images lie 12.8 Å apart, and corrected them likewise. That changed their energies by +0.05 eV at +2, +0.05 eV at +1 and +0.01 eV at 0. HSE06 wasn't run in that cell, and its energies at those charges are given the same changes.", "As the Fermi level rises through the gap, the defect's charge goes from +1 to 0. (+1/0) lies 0.39 eV above the valence-band top and 2.64 eV below the conduction-band bottom. No negative state was found to be stable in the gap.", "Counting from the valence-band top, the study from r²SCAN's energies, in HSE06's gap of 3.01 eV on r²SCAN's structure, has (+2/+1) at 0.40 eV; (+1/0) at 1.04 eV.", "At a charge of +1, with three unpaired electrons and 94% of the atoms' spin on one Mn, it has 5 O at 1.82 to 1.90 Å, where Ga had 5 O at 1.91 to 1.97 Å. At a charge of 0, with four unpaired electrons and 95% of the atoms' spin on one Mn, it has 5 O at 1.90 to 1.97 Å, where Ga had 5 O at 1.91 to 1.97 Å.", "The defect's own relaxation in HSE06 gained 0.69 eV at +4, 0.06 eV at +2, 0.02 eV at +1 and 0.01 eV at 0.", "At a charge of +1 the defect can capture an electron from the conduction-band bottom, which frees 2.64 eV. The atoms then move, by 1.7 amu^½ Å in mass-weighted distance, and give 1.14 eV to phonons, so the emission peaks at 1.50 eV. Of that relaxation, 0.32 eV is the correction for the cell's size, mostly for the ions' polarisation beyond it. The motion and its forces are only those within the cell. By the forces that set off that motion, the phonons' mean energy is 79 meV, and so the Huang–Rhys factor is 14. That makes the band 0.71 eV wide at half its height in the cold, and 0.74 eV at 300 K. The two states' parabolas cross 0.50 eV up, which is the classical barrier to capture without light. Any error in HSE06's gap passes into these energies. Stiff modes rule the phonons' mean energy, so the Huang–Rhys factor is a lower bound. This isn't the light of a transition within Mn's own d or f shells, which wasn't calculated. In our one test, HSE06 put the emission of C in GaN 0.6 eV too low.", "Where Mn has a partly filled d or f shell, its levels are less sure, since its starting structures and spins come from semilocal functionals, and a hybrid too can misplace such a shell. No run was made at a negative charge, since the search stops where PBEsol shows no level of the defect's own for more electrons, so such a state isn't ruled out.", "HSE06 often makes so wide a gap too narrow, by a few tenths of an eV or, in the widest, by over 2 eV, so levels may lie further from one edge or both than is given, and one just inside the true gap may be missed.", "The functionals r²SCAN and HSE06 agree that this defect can turn positive (a donor level), but not on its charges: in r²SCAN it is stable at a charge of +2, +1 and 0; in HSE06 at +1 and 0. A level counts here however deep it is, and needn't dope the crystal. Further charges may be stable in each. The defect has no settled list of charges in DD-RSH-CAM. The one level that can be compared is (+1/0): r²SCAN and HSE06 put it 35% and 13% of the way up their gaps, and differ by 22% of the gap. Levels that aren't settled in DD-RSH-CAM are left out of this comparison, and the functionals may differ more on those. These results aren't independent: each hybrid starts from r²SCAN's structures and spins and tries no other charge, and r²SCAN takes HSE06's band edges.", "Across a series of dopants on Ga's site in this crystal, r²SCAN and HSE06 agree on the trend of the levels that both give as values. Among 9 dopants, 36 pairs of those levels have the same charges and lie at least 5% of the gap apart in some functional, and both put 36 of these pairs in the same order. That leaves out any level that one of them doesn't settle, on which they may agree less. On whether a dopant can turn positive, negative, both or neither anywhere in the gap, they agree for 14 of the 14 whose stable charges both give. DD-RSH-CAM has too few of those levels to be compared."]}, "run_times": {"this_property": ["Our DFT code, r²SCAN single point (7 atoms, 121 k-points): 4 s on 4 vCPUs (AMD EPYC).", "Our DFT code, HSE06 single point with band energies (7 atoms, 121 k-points, bands at 3 k-points): 31 s on 16 vCPUs (AMD EPYC).", "Our DFT code, r²SCAN single point with band energies (7 atoms, 432 k-points, bands at 4 k-points): 5 s on 4 vCPUs (AMD EPYC).", "Our DFT code, r²SCAN DFPT Γ-point phonons, permittivity and Born charges with their ground state (7 atoms, 256 k-points, further k-points of its own for the field's response): 15 s on 16 vCPUs (AMD EPYC).", "pydefect, finite-size charge corrections, 33 runs: 2 to 3 s each on 4 vCPUs, summing to 68 s.", "Its runs, timed or not, include those on the perfect crystal, and the semilocal search for the defect's structures."]}}